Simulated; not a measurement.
{"formula": "C12H12Cl3FN4O3S", "space_group": "P1", "property": "relaxed structure and formation energy", "method": {"name": "r²SCAN+rVV10", "program": "dft", "known_error": "On molecular and organic crystals with hydrogen in our tests, none with a Hubbard U, it put 14 formation energies 0.1 eV per atom below their measured enthalpies, and made volumes 5% too small, on average. Its competing phases and elements may have used any of our builds. Put on one zero, their energies agreed within 0.13 meV per atom in nine of ten, but about one magnetic run in fifty ended in another state."}, "notes": ["The hull is built from a list of measured and predicted phases of these elements, in the same method. Most of those were relaxed by a learned potential and then loosely by DFT, which in a few left the potential's cell as it was.", "The formation energy leaves out zero-point energy, which matters with so much hydrogen, and in our tests those of compounds rich in N–H bonds lay 0.06 to 0.19 eV per atom below their measured enthalpies.", "The cohesive energy is relative to free atoms, and not to free molecules.", "An organic compound can lie far above the hull and still keep, since its bonds change only over high barriers.", "The groups are judged by their atoms' distances, and leave out bonds to metals.", "A label such as C1 counts that element's sites, in the structure's order.", "Our list of phases has no other structure of this formula, so none was compared.", "In a crystal of molecules, the gap in r²SCAN+rVV10 was typically 35 to 45% narrower than by G₀W₀ in our tests."], "values": {"formation_energy_eV_per_atom": -0.349, "energy_above_hull_meV_per_atom": 248, "cohesive_energy_eV_per_atom": 4.69, "band_gap_eV": 3.54, "gap_is_direct": false, "least_direct_gap_eV": 3.59, "density_g_per_cm3": 1.74, "volume_Å3_per_atom": 11.09, "magnetic_order": "none", "covalent_groups_of_non_metals_per_formula_unit": {"C11H9Cl3FN4": 1, "CH3O3S": 1}, "dimensions_of_bonding": 0, "is_polar": true, "nearest_neighbours_Å": {"H–N": 1.01, "C–H": 1.08, "C–N": 1.32, "C–C": 1.37, "C–F": 1.38, "O–S": 1.46, "C–Cl": 1.72}, "neighbours": {"C1 and C21": "2 N at 1.33 to 1.34 Å and 1 C at 1.44 Å", "C2 and C22": "2 H at 1.09 to 1.10 Å (109 to 110° apart), 1 F at 1.38 Å and 1 C at 1.50 Å (F–C–C 111 to 112°)", "C3 and C20": "3 N at 1.32 to 1.36 Å", "C4, C6, C17 and C19": "3 C at 1.37 to 1.48 Å", "C5, C7, C10, C13, C14 and C16": "2 C at 1.39 to 1.40 Å (120 to 122° apart) and 1 Cl at 1.72 to 1.73 Å", "C8 and C15": "3 H at 1.08 to 1.09 Å and 1 S at 1.76 Å", "C9, C11, C12 and C18": "1 H at 1.08 Å and 2 C at 1.39 to 1.40 Å (C–C–C 119 to 120°)", "C23 and C24": "1 N at 1.36 Å and 2 C at 1.37 to 1.50 Å", "H1 and H20": "1 N at 1.04 Å, facing 1 O at 1.69 to 1.70 Å (N–H···O 165 to 173°)", "H2": "1 N at 1.02 Å, facing 1 N at 2.02 Å (N–H···N 174°)", "H3, H5, H8, H9, H10, H11, H12, H13, H14, H17, H19, H22, H23 and H24": "1 C at 1.08 to 1.10 Å", "H4 and H18": "1 N at 1.01 Å, facing 1 O at 2.00 to 2.03 Å (N–H···O 136 to 140°)", "H6, H7, H15 and H16": "1 N at 1.02 Å, facing 1 O at 1.81 to 1.94 Å (N–H···O 170 to 176°)", "H21": "1 N at 1.02 Å, facing 1 N at 1.97 Å (N–H···N 171°)", "O1, O2, O3, O4, O5 and O6": "1 S at 1.46 to 1.47 Å", "N1, N2, N3 and N4": "2 H at 1.01 to 1.02 Å (116 to 118° apart) and 1 C at 1.32 to 1.33 Å", "N5 and N8": "1 H at 1.04 Å and 2 C at 1.36 Å (C–N–C 121°)", "N6 and N7": "2 C at 1.33 to 1.34 Å (119° apart)", "S1 and S2": "3 O at 1.46 to 1.47 Å and 1 C at 1.76 Å", "Cl1, Cl2, Cl3, Cl4, Cl5 and Cl6": "1 C at 1.72 to 1.73 Å", "F1 and F2": "1 C at 1.38 Å"}, "lowest_mixture_of_other_formulas": [{"formula": "NH4Cl", "space_group": "P-43m", "share_of_atoms": 0.5, "formation_energy_eV_per_atom": -0.706, "structure_is_from": "the Materials Project"}, {"formula": "C", "share_of_atoms": 0.285}, {"formula": "CO2", "space_group": "Pa-3", "share_of_atoms": 0.125, "formation_energy_eV_per_atom": -1.384, "structure_is_from": "the Materials Project"}, {"formula": "CF4", "space_group": "C2/c", "share_of_atoms": 0.035, "formation_energy_eV_per_atom": -2.036, "structure_is_from": "the Materials Project"}, {"formula": "N2", "space_group": "P4_2/mnm", "share_of_atoms": 0.028, "formation_energy_eV_per_atom": -0.047, "structure_is_from": "the Materials Project"}, {"formula": "S", "share_of_atoms": 0.028}], "energy_above_that_mixture_meV_per_atom": 248}, "structure": {"cell": {"a": 7.49, "b": 8.109, "c": 13.691, "alpha": 73.94, "beta": 88.45, "gamma": 90.67}, "sites": [["C", "1a", 0, 0, 0], ["C", "1a", 0.0052, 0.4585, 0.8247], ["C", "1a", 0.0264, 0.3754, 0.1951], ["C", "1a", 0.0528, 0.1402, 0.9137], ["C", "1a", 0.1424, 0.0142, 0.7722], ["C", "1a", 0.1841, 0.1165, 0.8364], ["C", "1a", 0.2669, -0.0022, 0.6978], ["C", "1a", 0.2882, 0.7096, 0.2521], ["C", "1a", 0.3505, 0.1996, 0.8253], ["C", "1a", 0.3783, 0.4401, 0.5055], ["C", "1a", 0.4334, 0.0788, 0.6876], ["C", "1a", 0.4372, 0.5494, 0.5604], ["C", "1a", 0.4725, 0.1795, 0.7516], ["C", "1a", 0.493, 0.3908, 0.4368], ["C", "1a", 0.5518, 0.8291, 0.9745], ["C", "1a", 0.6113, 0.6127, 0.544], ["C", "1a", 0.668, 0.4573, 0.4201], ["C", "1a", 0.7256, 0.5703, 0.4738], ["C", "1a", 0.7914, 0.4182, 0.3436], ["C", "1a", 0.8064, 0.1703, 0.0599], ["C", "1a", 0.8376, 0.5521, 0.2527], ["C", "1a", 0.8449, 0.1055, 0.4401], ["C", "1a", 0.8725, 0.2646, 0.3537], ["C", "1a", 0.9711, 0.2929, 0.906], ["H", "1a", 0.0629, 0.1331, 0.2933], ["H", "1a", 0.0228, 0.7434, 0.0709], ["H", "1a", 0.1168, 0.5285, 0.846], ["H", "1a", 0.1558, 0.8175, 0.9627], ["H", "1a", 0.1597, 0.7084, 0.2175], ["H", "1a", 0.1869, 0.4478, 0.0688], ["H", "1a", 0.2078, 0.2334, 0.1396], ["H", "1a", 0.2822, 0.6268, 0.3297], ["H", "1a", 0.3922, 0.6687, 0.2071], ["H", "1a", 0.3488, 0.581, 0.616], ["H", "1a", 0.3841, 0.2798, 0.874], ["H", "1a", 0.4664, 0.8772, 0.026], ["H", "1a", 0.529, 0.0657, 0.6297], ["H", "1a", 0.5361, 0.9039, 0.896], ["H", "1a", 0.6246, 0.3087, 0.1165], ["H", "1a", 0.641, 0.0923, 0.1845], ["H", "1a", 0.6909, 0.8322, 0.9948], ["H", "1a", 0.6826, 0.7376, 0.2872], ["H", "1a", 0.7377, 0.0263, 0.4221], ["H", "1a", 0.7656, 0.4124, 0.9616], ["H", "1a", 0.8093, 0.8059, 0.1757], ["H", "1a", 0.8613, 0.6212, 0.4623], ["H", "1a", 0.886, 0.5369, 0.8163], ["H", "1a", 0.9681, 0.0327, 0.4528], ["O", "1a", 0.1951, 0.958, 0.3259], ["O", "1a", 0.3046, 0.612, 0.9573], ["O", "1a", 0.3174, 0.0315, 0.152], ["O", "1a", 0.5139, 0.9241, 0.2939], ["O", "1a", 0.5221, 0.5165, 0.0899], ["O", "1a", 0.612, 0.5607, 0.9118], ["N", "1a", 0.0664, 0.845, 0.0123], ["N", "1a", 0.1418, 0.347, 0.127], ["N", "1a", 0.69, 0.1949, 0.1287], ["N", "1a", 0.7715, 0.7078, 0.2379], ["N", "1a", 0.8474, 0.3059, 0.9776], ["N", "1a", 0.8816, 0.0188, 0.0714], ["N", "1a", 0.9496, 0.527, 0.18], ["N", "1a", 0.9893, 0.2447, 0.2805], ["S", "1a", 0.3321, 0.9212, 0.2563], ["S", "1a", 0.4935, 0.6137, 0.9844], ["Cl", "1a", 0.1589, 0.3682, 0.5224], ["Cl", "1a", 0.2132, 0.884, 0.6133], ["Cl", "1a", 0.4206, 0.2467, 0.3745], ["Cl", "1a", 0.6789, 0.2808, 0.7387], ["Cl", "1a", 0.691, 0.7416, 0.6155], ["Cl", "1a", 0.936, 0.914, 0.7819], ["F", "1a", 0.0472, 0.4305, 0.7315], ["F", "1a", 0.7968, 0.1458, 0.529]], "relaxed_in": "r²SCAN+rVV10", "before_relaxation": {"source": "a measured one from the Crystallography Open Database", "space_group": "P1", "cell": {"a": 7.716, "b": 8.12, "c": 13.719, "alpha": 74.91, "beta": 87.69, "gamma": 89.83}, "sites": [["C", "1a", 0, 0, 0], ["C", "1a", 0.0069, 0.4543, 0.8313], ["C", "1a", 0.0327, 0.3788, 0.1959], ["C", "1a", 0.0547, 0.1393, 0.915], ["C", "1a", 0.1512, 0.0223, 0.7695], ["C", "1a", 0.1914, 0.1172, 0.8383], ["C", "1a", 0.2732, 0.0095, 0.6956], ["C", "1a", 0.2868, 0.7188, 0.255], ["C", "1a", 0.3516, 0.1961, 0.8323], ["C", "1a", 0.3903, 0.4532, 0.5041], ["C", "1a", 0.4372, 0.0873, 0.6886], ["C", "1a", 0.4517, 0.5542, 0.563], ["C", "1a", 0.4719, 0.1779, 0.7588], ["C", "1a", 0.5053, 0.4051, 0.4352], ["C", "1a", 0.5576, 0.8233, 0.9761], ["C", "1a", 0.6181, 0.6126, 0.5492], ["C", "1a", 0.6765, 0.4626, 0.4219], ["C", "1a", 0.7293, 0.5706, 0.4787], ["C", "1a", 0.7982, 0.4236, 0.3443], ["C", "1a", 0.8078, 0.1705, 0.0592], ["C", "1a", 0.8407, 0.5539, 0.2553], ["C", "1a", 0.848, 0.1114, 0.4392], ["C", "1a", 0.878, 0.2677, 0.3545], ["C", "1a", 0.9758, 0.291, 0.9078], ["H", "1a", 0.0625, 0.1628, 0.2933], ["H", "1a", 0.0695, 0.775, 0.0734], ["H", "1a", 0.1036, 0.5161, 0.8518], ["H", "1a", 0.1439, 0.8273, 0.9652], ["H", "1a", 0.1725, 0.7159, 0.2268], ["H", "1a", 0.2095, 0.4284, 0.0911], ["H", "1a", 0.2223, 0.2689, 0.1456], ["H", "1a", 0.286, 0.6433, 0.3236], ["H", "1a", 0.3748, 0.6804, 0.2125], ["H", "1a", 0.3773, 0.5824, 0.613], ["H", "1a", 0.3782, 0.2616, 0.878], ["H", "1a", 0.4807, 0.8708, 0.0203], ["H", "1a", 0.5214, 0.0783, 0.6378], ["H", "1a", 0.5482, 0.8905, 0.906], ["H", "1a", 0.6255, 0.2871, 0.1139], ["H", "1a", 0.6644, 0.11, 0.1819], ["H", "1a", 0.6777, 0.8272, 0.9962], ["H", "1a", 0.6976, 0.7305, 0.2818], ["H", "1a", 0.7541, 0.042, 0.4222], ["H", "1a", 0.7748, 0.3857, 0.9612], ["H", "1a", 0.8135, 0.7891, 0.1885], ["H", "1a", 0.8438, 0.6162, 0.4687], ["H", "1a", 0.9019, 0.5257, 0.8276], ["H", "1a", 0.9547, 0.042, 0.4481], ["O", "1a", 0.2026, 0.9679, 0.3285], ["O", "1a", 0.3178, 0.6155, 0.9602], ["O", "1a", 0.3233, 0.0322, 0.1566], ["O", "1a", 0.5113, 0.9229, 0.2943], ["O", "1a", 0.5239, 0.5198, 0.0907], ["O", "1a", 0.6143, 0.5555, 0.9158], ["N", "1a", 0.0695, 0.8449, 0.0121], ["N", "1a", 0.1456, 0.3481, 0.1293], ["N", "1a", 0.6894, 0.1936, 0.1275], ["N", "1a", 0.7769, 0.7101, 0.2406], ["N", "1a", 0.8518, 0.3044, 0.9802], ["N", "1a", 0.8829, 0.0185, 0.0713], ["N", "1a", 0.9555, 0.5292, 0.183], ["N", "1a", 0.9939, 0.2496, 0.2808], ["S", "1a", 0.3344, 0.9248, 0.2587], ["S", "1a", 0.4979, 0.6132, 0.9863], ["Cl", "1a", 0.1768, 0.3851, 0.5191], ["Cl", "1a", 0.2266, 0.9032, 0.606], ["Cl", "1a", 0.4327, 0.2689, 0.3673], ["Cl", "1a", 0.672, 0.2759, 0.7497], ["Cl", "1a", 0.6951, 0.7386, 0.6231], ["Cl", "1a", 0.9506, 0.9249, 0.7755], ["F", "1a", 0.0473, 0.4288, 0.7364], ["F", "1a", 0.8032, 0.1526, 0.5277]]}}, "measured": ["Measured at 123 K: a = 7.716 Å, b = 8.120 Å, c = 13.719 Å, α = 74.91°, β = 87.69° and γ = 89.83° (Palmer et al., MedChemComm, 2010; COD 7113092). The relaxed volume is 3.7% smaller. In the measured cell, the relaxed fractional coordinates put every atom but H within 0.18 Å of its measured place, and every H within 0.40 Å. A measured place of H is often rough, above all where it was found with X-rays, which hardly see H and put it too near the atom that it is bonded to."], "notes_on_the_results": {"notes": ["DFT reaches this structure both by itself and after a learned potential has taken the relaxation's first steps. No distortion of lower symmetry was looked for, except any that an order of spins or orbitals brings, so the crystal may be unstable against one.", "The strongest bonds, judged by their lengths, form separate C₁₁H₉N₄Cl₃F and CH₃O₃S groups, and the shortest contact between those is H–O at 1.69 Å. Between atoms other than H it is O–N at 2.71 Å.", "The formation energy is relative to graphite, H₂ molecules, O₂ molecules, N₂ molecules, orthorhombic S₈, Cl₂ molecules and F₂ molecules.", "No moments survive from a start with parallel spins.", "The band gap is indirect, from the zone-boundary point k = (0.5, 0, 0) to Γ. The least direct gap lies at the zone-boundary point k = (0.5, 0, 0.5). Here k is in the reciprocal axes of the conventional cell."]}, "run_times": {"relaxation_and_ground_state": ["The learned potential PET-MAD, first guess at the structure, which DFT may not use (72 atoms): 1.7 min on 4 vCPUs (AMD EPYC).", "r²SCAN+rVV10 single point, 2 runs (72 atoms, 12 k-points, spin-polarised): 37 to 39 s each on 16 vCPUs (Intel Xeon).", "r²SCAN+rVV10 relaxation, 3 runs (72 atoms): from 56 s (12 k-points, 11 steps) to 98 s (12 k-points, 12 steps) on 16 vCPUs (Intel Xeon), summing to 3.9 min.", "r²SCAN+rVV10 single point with band energies, 2 runs (72 atoms, 12 k-points): 34 s (bands at 37 k-points) and 1.8 min (bands at 58 k-points) on 16 vCPUs.", "Together these used 2.1 vCPU-hours."]}}